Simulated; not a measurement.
{"material": "amorphous Si₅₀La₂₁B₁₉P₁₀ oxide", "nominal_atomic_percent": {"B": 6.67, "La": 7.37, "O": 64.91, "P": 3.51, "Si": 17.54}, "how_its_cells_were_made": "The learned potential PET-MAD-S 1.6 cooled 6 melts of about 102 atoms (starting temperature 4100 to 4500 K) at 110 to 120 K/ps, with its pressure corrected to DFT's, to 45% of their starting temperature, and then to 300 K in a few ps. VASP, in r²SCAN+rVV10 without spin, then relaxed each glass's atoms and volume at 0 K. Springs kept the hot anions from pairing. So fast a quench leaves more disorder than a real glass has, and the composition may really crystallise or unmix.", "cell": "Number 4 of 6. One cell's values scatter about the glass's.", "atoms_in_the_cell": {"B": 7, "La": 7, "O": 65, "P": 4, "Si": 17}, "structure": {"method": "A learned potential's quench, last relaxed in r²SCAN+rVV10 by our DFT code.", "cubic_cell_side_angstrom": 11.128, "positions_angstrom": {"B": [[4.59, 6.81, 6.14], [6.09, 0.45, 6.86], [5.12, 10.91, 9.21], [8.47, 9.59, 8.27], [8.98, 7.94, 3.9], [0.63, 1.09, 4.36], [5.98, 5.14, 7.13]], "La": [[5.92, 7.36, 9.0], [4.3, 10.01, 0.8], [1.3, 8.16, 10.1], [9.33, 6.15, 6.6], [9.08, 10.89, 5.65], [0.75, 4.99, 1.36], [5.1, 2.86, 9.54]], "O": [[2.91, 2.1, 0.05], [10.08, 8.19, 4.7], [10.44, 5.96, 8.46], [0.24, 9.44, 2.06], [10.88, 7.19, 0.91], [9.88, 1.81, 6.43], [4.84, 5.91, 7.28], [9.31, 0.99, 1.46], [0.64, 3.57, 9.03], [1.16, 2.42, 6.78], [1.83, 8.11, 7.93], [7.87, 7.54, 4.62], [7.16, 5.66, 7.5], [6.72, 1.51, 6.23], [9.67, 1.52, 10.07], [4.86, 0.58, 10.27], [3.81, 10.27, 5.45], [8.51, 11.0, 8.28], [6.52, 6.9, 2.54], [8.87, 8.9, 7.21], [5.12, 8.15, 6.61], [2.38, 10.49, 10.77], [6.75, 1.57, 2.09], [5.74, 3.81, 6.79], [7.6, 0.02, 10.68], [9.44, 9.35, 0.32], [1.54, 1.15, 9.08], [3.25, 2.97, 8.35], [0.57, 1.04, 0.46], [7.26, 2.17, 9.14], [9.0, 8.14, 2.58], [7.94, 8.93, 9.39], [2.5, 8.28, 1.07], [4.96, 7.31, 0.61], [1.3, 9.36, 5.27], [3.2, 6.88, 5.88], [6.8, 9.01, 0.81], [4.68, 3.09, 1.62], [10.45, 3.35, 0.82], [2.22, 3.07, 2.27], [10.78, 0.21, 4.23], [7.0, 4.08, 2.69], [3.46, 7.06, 9.92], [10.58, 4.21, 6.12], [3.67, 0.88, 2.08], [5.63, 8.85, 4.14], [5.44, 6.38, 4.98], [1.24, 7.48, 3.4], [7.37, 6.69, 10.94], [7.65, 3.87, 5.11], [1.83, 5.47, 7.77], [0.33, 2.47, 4.54], [8.78, 2.51, 3.45], [1.96, 0.74, 4.51], [2.7, 9.69, 3.13], [5.17, 9.58, 9.34], [1.09, 5.76, 10.33], [0.65, 6.87, 5.93], [8.05, 11.04, 3.63], [6.32, 10.38, 6.22], [9.22, 5.06, 3.55], [3.14, 5.53, 0.93], [5.49, 2.69, 4.23], [5.01, 5.22, 10.34], [5.35, 0.54, 7.99]], "P": [[4.02, 6.17, 11.04], [3.27, 2.26, 1.6], [8.26, 3.95, 3.64], [10.98, 2.77, 6.01]], "Si": [[1.67, 8.69, 2.34], [1.99, 6.85, 6.96], [0.59, 8.0, 4.79], [7.94, 9.6, 10.91], [8.25, 1.01, 9.52], [5.16, 9.41, 5.61], [6.58, 7.33, 0.98], [1.72, 2.58, 8.31], [0.66, 5.18, 8.89], [6.36, 2.95, 5.6], [1.84, 0.86, 10.63], [6.31, 7.36, 4.05], [10.28, 1.82, 0.43], [5.91, 2.81, 2.65], [8.26, 1.12, 2.64], [2.44, 10.34, 4.61], [10.17, 8.48, 1.48]]}}, "density": {"method": "The volume that VASP's r²SCAN+rVV10 gave after the learned potential's quench.", "known_error": "It was 4% from the measured density (root mean square) in 45 oxide glasses and dense films.", "g_per_cm3": 3.24}, "thermal_conductivity": {"method": "Calculated by the harmonic theory of Allen and Feldman, in r²SCAN+rVV10 without spin, by our plane-wave PAW DFT code. That relaxed the cell's atoms again at its volume, to 0.003 eV/Å, and found its force constants by perturbation theory, at 500 eV and Γ. They were interpolated to 4×4×4 wavevectors, with the long-ranged forces of the Born charges. A mode's diffusivity sums its couplings to the others by the heat flux, and we gave that sum's delta function a Gaussian's standard deviation of 1.5 meV, which is four spacings of the lower half of the modes. The modes have Bose–Einstein statistics, and the structure is frozen at every temperature. Anharmonicity, the long free paths of sound waves, any electrons' heat and a film's interfaces are left out.", "known_error": "It usually reads low, and it failed its check on films. For about 55 bulk oxide glasses at room temperature, it gave a median 0.8 of the measured value, and 0.65 to 1.1 for eight in ten. About a quarter of those were measured as diffusivities, which we multiplied by our own heat capacities. For 19 oxide and nitride films the median was 0.8 too, but that range was 0.5 to 1.6, and it predicted the changes between one laboratory's films no better than assuming none. In–Zn and In–Ga–Zn oxides read 0.45 to 0.75, and no oxide of Hf or Zr could be checked. Other temperatures are nearly unchecked, and the cold values can be much lower still, as Si₃N₄'s was at 100 K.", "cautions": ["Some of these results are doubtful; see the notes after them."], "at_300_k_w_per_m_k": 0.58, "along_x_y_and_z_at_300_k_w_per_m_k": [0.674, 0.518, 0.548], "by_temperature_w_per_m_k": {"100 K": 0.322, "150 K": 0.421, "200 K": 0.49, "250 K": 0.541, "300 K": 0.58, "400 K": 0.636, "500 K": 0.673, "600 K": 0.698}, "notes_on_the_results": {"cautions": ["In this cell, some interpolated modes away from Γ are imaginary, and are left out."]}}, "dielectric_response": {"method": "Perturbation theory in r²SCAN+rVV10 by our DFT code, on a shifted 2×2×2 mesh, with the ions' part from the harmonic modes at Γ. One soft mode can dominate that part in a cell.", "known_error": "These weren't themselves checked against measurements. In 356 oxide cells both constants were a median 2% above those of a method in VASP, whose static constant erred by about 25% against measured oxides. That one was 1.6 to 1.8 times too high for five of nine films with much La or Zr, and only 0.4 to 0.6 of the four highest measured constants, those of Nb₂O₅, SrTa₂O₆, LaLuO₃ and a bismuth borate.", "electronic_dielectric_constant": 2.61, "static_dielectric_constant": 7.11, "mean_born_charges_e": {"B": 2.24, "La": 3.89, "O": -1.72, "P": 3.44, "Si": 3.25}}, "run_times": ["r²SCAN+rVV10 relaxation, perturbation theory with a field and Allen–Feldman sums in our DFT code (100 atoms): 428 s on 16 vCPUs (AMD EPYC)."]}